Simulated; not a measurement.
{"formula": "Rh4IrCu", "space_group": "C2/m", "property": "relaxed structure and formation energy", "method": {"name": "r²SCAN", "program": "dft", "known_error": "On alloys and other crystals with few anions or none in our tests, it missed measured formation enthalpies by 0.05 eV per atom and volumes by 1.5% on average. Its competing phases and elements may have used any of our builds. Put on one zero, their energies agreed within 0.13 meV per atom in nine of ten, but about one magnetic run in fifty ended in another state."}, "notes": ["A learned potential took the relaxation's first steps, and DFT finished it. No distortion of lower symmetry was looked for, except any that an order of spins or orbitals brings, so the crystal may be unstable against one.", "The values with spin–orbit coupling rest on a further run, with no atom moved and the spins started along c. All the others leave it out.", "The hull is built from a list of measured and predicted phases of these elements, in the same method. Most of those were relaxed by a learned potential and then loosely by DFT, which in a few left the potential's cell as it was.", "In our tests the cohesive energies of 22 transition metals missed by 0.4 eV per atom on average, and a compound carries its elements' errors in proportion.", "The states at the Fermi level are averaged over about 0.1 eV.", "A label such as Rh1 counts that element's sites, in the structure's order.", "The formation energy is relative to fcc Rh, fcc Ir and fcc Cu.", "Our list of phases has no other structure of this formula, so none was compared.", "The magnetic orders were compared without spin–orbit coupling, which is strong on Rh, and can change which is lowest."], "caution": "Some of these results are doubtful; see the notes after them.", "structure": {"cell": {"a": 8.472, "b": 3.783, "c": 5.342, "beta": 108.36}, "sites": [["Rh", "4i", 0.3322, 0, 0.1654], ["Rh", "4i", 0.3346, 0, 0.6649], ["Ir", "2a", 0, 0, 0], ["Cu", "2c", 0, 0, 0.5]], "relaxed_in": "r²SCAN", "before_relaxation": {"source": "a calculated one from the Alexandria database", "space_group": "C2/m", "cell": {"a": 8.574, "b": 3.823, "c": 5.407, "beta": 108.42}, "sites": [["Rh", "4i", 0.3319, 0, 0.1646], ["Rh", "4i", 0.3344, 0, 0.6651], ["Ir", "2a", 0, 0, 0], ["Cu", "2c", 0, 0, 0.5]]}}, "values": {"formation_energy_eV_per_atom": 0.056, "energy_above_hull_meV_per_atom": 70, "cohesive_energy_eV_per_atom": 5.41, "band_gap_eV": 0.0, "states_at_fermi_level_per_eV_per_atom": 1.2, "unenhanced_sommerfeld_coefficient_mJ_per_K2_per_mol_of_atoms": 2.84, "density_g_per_cm3": 13.64, "volume_Å3_per_atom": 13.54, "magnetic_order": "ferromagnetic", "kind_of_order_is_decided_in_this_method": true, "net_moment_μB_per_formula_unit": 1.54, "formation_energy_with_spin_orbit_eV_per_atom": 0.048, "band_gap_with_spin_orbit_eV": 0.0, "states_at_fermi_level_with_spin_orbit_per_eV_per_atom": 1.24, "dimensions_of_bonding": 3, "is_polar": false, "nearest_neighbours_Å": {"Rh–Cu": 2.66, "Rh–Rh": 2.66, "Ir–Cu": 2.67}, "neighbours": {"Rh1": "7 Rh (3 at 2.66 and 4 at 2.68 Å), 3 Ir (1 at 2.67 and 2 at 2.68 Å) and 2 Cu at 2.68 Å [cuboctahedron]", "Rh2": "7 Rh (1 at 2.66, 2 at 2.67 and 4 at 2.68 Å), 3 Cu (2 at 2.66 and 1 at 2.69 Å) and 2 Ir at 2.68 Å [cuboctahedron]", "Ir": "2 Cu at 2.67 Å and 10 Rh (2 at 2.67 and 8 at 2.68 Å) [cuboctahedron]", "Cu": "10 Rh (4 at 2.66, 4 at 2.68 and 2 at 2.69 Å) and 2 Ir at 2.67 Å [cuboctahedron]"}, "shortest_distances_of_other_pairs_Å": {"Ir–Ir": 3.78, "Cu–Cu": 3.78}, "lowest_mixture_of_other_formulas": [{"formula": "Rh4Ir", "space_group": "I4/m", "share_of_atoms": 0.833, "formation_energy_eV_per_atom": -0.018, "structure_is_from": "Alexandria"}, {"formula": "Cu", "share_of_atoms": 0.167}], "energy_above_that_mixture_meV_per_atom": 70}, "notes_on_the_results": {"notes": ["DFT often gives a metal weak moments that the real one lacks, so this one's may not be real."]}, "run_times": {"relaxation_and_ground_state": ["The learned potential PET-MAD, first guess at the structure, which DFT may not use (6 atoms): 12 s on 4 vCPUs (Intel Xeon).", "r²SCAN single point, 10 runs (6 atoms): from 14 s (432 k-points, light settings) to 48 s (432 k-points, spin-polarised, light settings) on 4 vCPUs (Intel Xeon), summing to 5.0 min.", "r²SCAN single point, 4 runs (spin-polarised): from 8 s (6 atoms, 972 k-points) to 48 s (12 atoms, 240 k-points, light settings) on 16 vCPUs, summing to 98 s.", "r²SCAN relaxation, 3 runs (6 atoms): from 11 s (480 k-points, 4 steps) to 36 s (480 k-points, spin-polarised, 5 steps) on 16 vCPUs (Intel Xeon), summing to 63 s.", "r²SCAN single point, 2 runs (6 atoms, 432 k-points, spin-polarised, light settings): 2.9 to 3.0 min each on 4 vCPUs (Intel Xeon).", "r²SCAN single point, 17 runs (12 atoms, spin-polarised, light settings): from 30 s (225 k-points) to 2.7 min (216 k-points) on 16 vCPUs, summing to 22 min.", "r²SCAN single point with band energies (6 atoms, 972 k-points, bands at 614 k-points, spin-polarised): 44 s on 16 vCPUs (Intel Xeon).", "r²SCAN single point with density of states (6 atoms, 288 k-points, 2,304-point k-mesh for the density of states, spin-polarised): 29 s on 16 vCPUs (Intel Xeon).", "r²SCAN+SOC single point with density of states (6 atoms, 288 k-points, 2,304-point k-mesh for the density of states): 54 s on 16 vCPUs (Intel Xeon).", "Together these used 7.9 vCPU-hours."]}}